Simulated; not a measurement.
{"material": "AuPb₂ on 3C-SiC(001)", "family": "contacts to silicon carbide", "design": {"semiconductor": "3C-SiC", "face": "(001)", "contact": "AuPb2"}, "name": "AuPb₂ on 3C-SiC(001)", "semiconductor": "3C-SiC", "semiconductor_face": "(001)", "contact": "AuPb2", "contact_structure": "relaxed from COD 9009123", "contact_space_group": "I4/mcm", "spin": "none, so any magnetic order is left out", "terminating_element": null, "segregated_element": null, "method": "Periodic cells of alternating semiconductor and contact, each with two interfaces and its own orientation of the contact, which takes the strain. The learned potential PET-MAD chose each cell's endings and arrangement. Our DFT code then relaxed all but the semiconductor's middle in r²SCAN (PAW, 480 eV). A barrier joins r²SCAN's Fermi level to the bulk's HSE06 band edges through the electrostatic potential in that middle, with spin–orbit coupling in the valence edge. It and the interface energy are means of the cell's two interfaces. The interface energy is against the bulk semiconductor and the strained contact, whose strain energy is the learned potential's, at the chemical potentials given, which are in the middle of any range that is left free, and against the pure element for any added atoms. That with no reservoir has each cell at the potentials that favour it least, of those that the two crystals allow. A relaxation has settled once its forces are under 0.12 eV/Å and the next step promises under 0.03 eV, or once they are under 0.35 eV/Å and two steps have gained under 0.03 eV.", "check_against_measurements": {"summary": "This method failed its comparison with measurements on such contacts. Against 8 published barriers of cleanly laid or reacted contacts on bare 6H-SiC, it was 0.39 eV off (root mean square), and 0.18 eV too high on average. Seven more, on oxygen-covered 3C-SiC, were 0.71 eV too low. Over all 15, the difference between two contacts was 0.51 eV off, which is worse than the 0.41 eV of predicting none, and had the right sign in only 12 of 23 pairs that differ by 0.2 eV or more. Most compounds, and interface energies, are unchecked. The calculated gaps are 0.11 to 0.14 eV under the measured ones in Hara's thesis (Kyoto University). So these values are this method's, and aren't known to be a real contact's.", "properties": {}}, "notes": ["every interface is clean and at 0 K; the search lets the outer 3 to 4 Å of each crystal mix, which for a reactive metal can take up most or all of the contact, as that may be only 11 Å thick", "the search is short and can miss the lowest arrangement, and the barriers have no image lowering or band bending", "the k-mesh is shifted to leave out the zone's centre, so states at a band's very edge aren't sampled; a negative barrier means that the Fermi level lies in the band, and its size is rough", "VASP supplied the band edges' small steps from the k-mesh to the true extrema, and the spin–orbit shift"], "electron_barrier_eV": 0.44, "hole_barrier_eV": 1.79, "hse06_band_gap_eV": 2.22, "interface_energy_J_per_m2": 1.39, "interface_energy_with_no_reservoir_J_per_m2": 1.77, "values_are": "means over the cells", "cells_without_a_result": 0, "barrier_standard_error_eV": 0.16, "barrier_standard_error_is": "from the 0.27 eV by which such a contact's cells usually scatter", "chemical_potentials_against_the_elements_eV": {"Si": -0.36, "C": -0.36, "Au": -0.12, "Pb": -0.06}, "cells": [{"contact_face": "(001)", "contact_strains_percent": [-6.9, -7.0], "area_angstrom2": 47.4, "formula": "C50Au14Pb16Si55", "electron_barrier_eV": 0.37, "hole_barrier_eV": 1.85, "interface_energy_J_per_m2": 1.14, "k_mesh": [4, 4, 1], "largest_force_eV_per_angstrom": 0.078, "relaxation_settled": true, "thickest_mixed_layer_angstrom": 0.0, "contact_atoms": 30, "contact_atoms_over_3.6_angstrom_from_the_semiconductors": 22, "structure_from_the_learned_potential": {"lattice_angstrom": [[3.079, 6.157, 0.0], [-6.157, 3.079, 0.0], [3.266, -0.21, 39.861]], "species": ["Au", "Au", "Pb", "Pb", "Pb", "Pb", "Au", "Au", "Au", "Au", "Si", "Si", "Si", "Si", "Si", "C", "C", "C", "C", "C", "Si", "Si", "Si", "Si", "Si", "C", "C", "C", "C", "C", "Si", "Si", "Si", "Si", "Si", "C", "C", "C", "C", "C", "Si", "Si", "Si", "Si", "Si", "C", "C", "C", "C", "C", "Si", "Si", "Si", "Si", "Si", "C", "C", "C", "C", "C", "Si", "Si", "Si", "Si", "Si", "C", "C", "C", "C", "C", "Si", "Si", "Si", "Si", "Si", "C", "C", "C", "C", "C", "Si", "Si", "Si", "Si", "Si", "C", "C", "C", "C", "C", "Si", "Si", "Si", "Si", "Si", "C", "C", "C", "C", "C", "Si", "Si", "Si", "Si", "Si", "C", "C", "C", "C", "C", "Si", "Si", "Si", "Si", "Si", "Au", "Au", "Au", "Au", "Pb", "Pb", "Pb", "Pb", "Au", "Au", "Pb", "Pb", "Pb", "Pb", "Au", "Au", "Pb", "Pb", "Pb", "Pb"], "cartesian_positions_angstrom": [[-1.316, 3.202, -16.154], [-2.953, 7.635, -15.836], [-3.978, 3.2, -14.56], [1.666, 6.85, -14.578], [-1.407, 5.693, -14.296], [1.074, 3.355, -14.161], [-3.087, 1.645, -12.209], [-0.008, 1.417, -12.163], [-3.203, 7.671, -12.085], [-2.942, 4.702, -12.072], [1.249, 4.622, -10.365], [-1.264, 4.626, -10.355], [-1.508, 7.704, -10.348], [-4.624, 4.624, -10.34], [-1.563, 1.539, -10.33], [1.522, 3.082, -9.269], [-4.62, 3.081, -9.266], [-1.526, 6.172, -9.268], [1.52, 6.156, -9.265], [-1.525, 3.085, -9.266], [-3.081, 6.164, -8.192], [3.067, 6.151, -8.178], [-3.07, 3.091, -8.176], [-0.002, 6.176, -8.15], [-0.002, 3.068, -8.153], [-3.078, 4.628, -7.095], [-3.079, 7.694, -7.093], [-3.077, 1.557, -7.078], [-0.003, 4.621, -7.08], [-0.003, 1.529, -7.081], [-4.616, 4.618, -5.991], [-1.542, 4.622, -5.988], [1.54, 4.617, -5.99], [-1.541, 7.702, -5.989], [-1.539, 1.541, -5.983], [-4.618, 3.082, -4.902], [1.539, 3.078, -4.904], [1.539, 6.156, -4.902], [-1.54, 3.082, -4.902], [-1.54, 6.161, -4.904], [0.0, 6.157, -3.81], [-3.079, 3.079, -3.81], [-3.079, 6.157, -3.81], [0.0, 0.0, -3.81], [0.0, 3.079, -3.81], [-3.079, 1.539, -2.721], [-3.079, 4.618, -2.721], [-3.079, 7.696, -2.721], [0.0, 1.539, -2.721], [0.0, 4.618, -2.721], [1.539, 4.618, -1.633], [-1.539, 1.539, -1.633], [-1.539, 4.618, -1.633], [-1.539, 7.696, -1.633], [-4.618, 4.618, -1.633], [1.539, 6.157, -0.544], [-1.539, 3.079, -0.544], [-1.539, 6.157, -0.544], [-4.618, 3.079, -0.544], [1.539, 3.079, -0.544], [-3.079, 6.157, 0.544], [0.0, 0.0, 0.544], [0.0, 3.079, 0.544], [0.0, 6.157, 0.544], [-3.079, 3.079, 0.544], [-3.079, 7.696, 1.633], [0.0, 1.539, 1.633], [0.0, 4.618, 1.633], [-3.079, 1.539, 1.633], [-3.079, 4.618, 1.633], [-1.539, 4.618, 2.721], [-1.539, 7.696, 2.721], [-4.618, 4.618, 2.721], [1.539, 4.618, 2.721], [-1.539, 1.539, 2.721], [-1.539, 6.157, 3.81], [-4.618, 3.079, 3.81], [1.539, 3.079, 3.81], [1.539, 6.157, 3.81], [-1.539, 3.079, 3.81], [0.0, 3.078, 4.898], [0.0, 6.155, 4.898], [-3.078, 3.075, 4.898], [-3.078, 6.155, 4.897], [0.0, -0.002, 4.897], [-3.077, 7.694, 5.99], [-0.002, 1.538, 5.99], [-3.077, 4.615, 5.99], [0.002, 4.617, 5.994], [-0.001, 7.692, 5.993], [-4.618, 4.614, 7.072], [1.544, 4.616, 7.078], [-1.54, 1.533, 7.08], [-1.541, 7.691, 7.079], [-1.538, 4.615, 7.079], [-4.602, 6.152, 8.166], [-4.634, 3.075, 8.169], [-1.54, 3.074, 8.17], [1.536, 6.152, 8.185], [-1.534, 6.153, 8.183], [0.018, 3.075, 9.237], [-3.096, 3.072, 9.242], [-3.07, 6.14, 9.266], [-0.006, 0.004, 9.271], [0.001, 6.151, 9.279], [-3.077, 4.597, 10.354], [0.004, 1.557, 10.351], [-3.086, 1.548, 10.355], [0.007, 4.594, 10.355], [-3.08, 7.686, 10.364], [-4.614, 4.616, 11.42], [-1.535, 7.679, 11.437], [-1.537, 1.819, 11.444], [-1.534, 4.325, 11.448], [1.531, 4.605, 11.434], [1.51, 6.281, 13.15], [-1.532, 5.999, 13.192], [-4.685, 3.071, 13.249], [-4.551, 6.167, 13.283], [-2.758, 4.042, 15.245], [-0.335, 1.646, 15.369], [0.37, 5.087, 15.558], [-2.128, 7.631, 15.663], [-4.243, 5.961, 16.866], [0.4, 7.572, 17.267], [1.954, 5.394, 18.81], [-4.251, 3.541, 18.732], [-0.546, 2.943, 18.828], [-1.749, 5.966, 18.862], [0.392, 7.537, 20.339], [-4.229, 5.977, 20.604], [-2.682, 3.86, 22.111], [0.352, 5.047, 22.135], [-2.102, 7.561, 22.1], [-0.213, 1.362, 22.105]]}, "structure_relaxed_in_r2scan": {"lattice_angstrom": [[3.079, 6.157, 0.0], [-6.157, 3.079, 0.0], [3.165, -0.253, 39.833]], "species": ["Au", "Au", "Pb", "Pb", "Pb", "Pb", "Au", "Au", "Au", "Au", "Si", "Si", "Si", "Si", "Si", "C", "C", "C", "C", "C", "Si", "Si", "Si", "Si", "Si", "C", "C", "C", "C", "C", "Si", "Si", "Si", "Si", "Si", "C", "C", "C", "C", "C", "Si", "Si", "Si", "Si", "Si", "C", "C", "C", "C", "C", "Si", "Si", "Si", "Si", "Si", "C", "C", "C", "C", "C", "Si", "Si", "Si", "Si", "Si", "C", "C", "C", "C", "C", "Si", "Si", "Si", "Si", "Si", "C", "C", "C", "C", "C", "Si", "Si", "Si", "Si", "Si", "C", "C", "C", "C", "C", "Si", "Si", "Si", "Si", "Si", "C", "C", "C", "C", "C", "Si", "Si", "Si", "Si", "Si", "C", "C", "C", "C", "C", "Si", "Si", "Si", "Si", "Si", "Au", "Au", "Au", "Au", "Pb", "Pb", "Pb", "Pb", "Au", "Au", "Pb", "Pb", "Pb", "Pb", "Au", "Au", "Pb", "Pb", "Pb", "Pb"], "cartesian_positions_angstrom": [[-1.256, 3.271, -16.168], [-2.999, 7.647, -15.654], [-3.932, 3.174, -14.524], [1.708, 6.974, -14.608], [-1.443, 5.73, -14.245], [0.972, 3.476, -14.056], [-3.068, 1.583, -12.188], [-0.004, 1.458, -12.151], [-3.227, 7.66, -12.096], [-2.953, 4.646, -12.08], [1.251, 4.612, -10.363], [-1.277, 4.617, -10.353], [-1.52, 7.698, -10.361], [-4.615, 4.609, -10.339], [-1.549, 1.531, -10.316], [1.526, 3.07, -9.265], [-4.619, 3.07, -9.262], [-1.529, 6.169, -9.267], [1.522, 6.148, -9.252], [-1.526, 3.074, -9.247], [-3.079, 6.16, -8.198], [3.068, 6.14, -8.178], [-3.07, 3.086, -8.174], [-0.005, 6.173, -8.154], [0.0, 3.056, -8.153], [-3.08, 4.624, -7.089], [-3.08, 7.688, -7.085], [-3.077, 1.55, -7.07], [-0.002, 4.616, -7.08], [-0.001, 1.521, -7.072], [-4.616, 4.614, -5.993], [-1.542, 4.619, -5.993], [1.539, 4.615, -5.993], [-1.542, 7.698, -5.991], [-1.539, 1.538, -5.985], [-4.618, 3.078, -4.898], [1.539, 3.076, -4.9], [1.539, 6.154, -4.898], [-1.539, 3.08, -4.898], [-1.54, 6.157, -4.9], [0.0, 6.157, -3.81], [-3.079, 3.079, -3.81], [-3.079, 6.157, -3.81], [0.0, 0.0, -3.81], [0.0, 3.079, -3.81], [-3.079, 1.539, -2.721], [-3.079, 4.618, -2.721], [-3.079, 7.696, -2.721], [0.0, 1.539, -2.721], [0.0, 4.618, -2.721], [1.539, 4.618, -1.633], [-1.539, 1.539, -1.633], [-1.539, 4.618, -1.633], [-1.539, 7.696, -1.633], [-4.618, 4.618, -1.633], [1.539, 6.157, -0.544], [-1.539, 3.079, -0.544], [-1.539, 6.157, -0.544], [-4.618, 3.079, -0.544], [1.539, 3.079, -0.544], [-3.079, 6.157, 0.544], [0.0, 0.0, 0.544], [0.0, 3.079, 0.544], [0.0, 6.157, 0.544], [-3.079, 3.079, 0.544], [-3.079, 7.696, 1.633], [0.0, 1.539, 1.633], [0.0, 4.618, 1.633], [-3.079, 1.539, 1.633], [-3.079, 4.618, 1.633], [-1.539, 4.618, 2.721], [-1.539, 7.696, 2.721], [-4.618, 4.618, 2.721], [1.539, 4.618, 2.721], [-1.539, 1.539, 2.721], [-1.539, 6.157, 3.81], [-4.618, 3.079, 3.81], [1.539, 3.079, 3.81], [1.539, 6.157, 3.81], [-1.539, 3.079, 3.81], [-0.0, 3.079, 4.902], [0.0, 6.156, 4.902], [-3.078, 3.077, 4.902], [-3.079, 6.156, 4.901], [0.001, -0.0, 4.9], [-3.077, 7.696, 5.988], [-0.002, 1.539, 5.99], [-3.076, 4.616, 5.99], [0.002, 4.618, 5.993], [-0.0, 7.694, 5.993], [-4.618, 4.615, 7.076], [1.545, 4.618, 7.083], [-1.54, 1.537, 7.086], [-1.542, 7.692, 7.084], [-1.537, 4.617, 7.085], [-4.602, 6.154, 8.159], [-4.632, 3.077, 8.164], [-1.539, 3.077, 8.172], [1.54, 6.154, 8.182], [-1.534, 6.155, 8.18], [0.022, 3.079, 9.243], [-3.097, 3.077, 9.246], [-3.072, 6.143, 9.27], [-0.004, 0.006, 9.278], [0.003, 6.153, 9.282], [-3.079, 4.603, 10.35], [0.012, 1.56, 10.347], [-3.081, 1.548, 10.343], [0.007, 4.598, 10.35], [-3.082, 7.684, 10.367], [-4.61, 4.617, 11.434], [-1.528, 7.662, 11.426], [-1.534, 1.815, 11.44], [-1.536, 4.355, 11.457], [1.524, 4.634, 11.446], [1.562, 6.306, 13.165], [-1.529, 6.022, 13.22], [-4.629, 3.033, 13.227], [-4.58, 6.188, 13.29], [-2.748, 4.027, 15.198], [-0.439, 1.679, 15.336], [0.424, 5.136, 15.556], [-2.067, 7.618, 15.63], [-4.262, 5.921, 16.691], [0.4, 7.557, 17.315], [1.934, 5.345, 18.805], [-4.21, 3.6, 18.677], [-0.548, 2.941, 18.764], [-1.809, 6.018, 18.764], [0.395, 7.48, 20.315], [-4.186, 5.936, 20.624], [-2.715, 3.796, 22.102], [0.33, 5.065, 22.172], [-2.091, 7.568, 22.159], [-0.263, 1.456, 22.085]]}}, {"contact_face": "(101)", "contact_strains_percent": [6.3, 2.9], "area_angstrom2": 75.8, "formula": "C88Au17Pb27Si96", "electron_barrier_eV": 0.49, "hole_barrier_eV": 1.73, "interface_energy_J_per_m2": 1.57, "k_mesh": [4, 2, 1], "largest_force_eV_per_angstrom": 0.047, "relaxation_settled": true, "thickest_mixed_layer_angstrom": 0.0, "contact_atoms": 44, "contact_atoms_over_3.6_angstrom_from_the_semiconductors": 30, "structure_from_the_learned_potential": {"lattice_angstrom": [[-6.157, 0.0, 0.0], [-3.079, -12.314, 0.0], [1.917, -1.241, 41.777]], "species": ["Pb", "Pb", "Au", "Au", "Pb", "Pb", "Pb", "Pb", "Pb", "Pb", "Au", "Au", "Au", "Au", "Si", "Si", "Si", "Si", "Si", "Si", "Si", "Si", "C", "C", "C", "C", "C", "C", "C", "C", "Si", "Si", "Si", "Si", "Si", "Si", "Si", "Si", "C", "C", "C", "C", "C", "C", "C", "C", "Si", "Si", "Si", "Si", "Si", "Si", "Si", "Si", "C", "C", "C", "C", "C", "C", "C", "C", "Si", "Si", "Si", "Si", "Si", "Si", "Si", "Si", "C", "C", "C", "C", "C", "C", "C", "C", "Si", "Si", "Si", "Si", "Si", "Si", "Si", "Si", "C", "C", "C", "C", "C", "C", "C", "C", "Si", "Si", "Si", "Si", "Si", "Si", "Si", "Si", "C", "C", "C", "C", "C", "C", "C", "C", "Si", "Si", "Si", "Si", "Si", "Si", "Si", "Si", "C", "C", "C", "C", "C", "C", "C", "C", "Si", "Si", "Si", "Si", "Si", "Si", "Si", "Si", "C", "C", "C", "C", "C", "C", "C", "C", "Si", "Si", "Si", "Si", "Si", "Si", "Si", "Si", "C", "C", "C", "C", "C", "C", "C", "C", "Si", "Si", "Si", "Si", "Si", "Si", "Si", "Si", "C", "C", "C", "C", "C", "C", "C", "C", "Si", "Si", "Si", "Si", "Si", "Si", "Si", "Si", "C", "C", "C", "C", "C", "C", "C", "C", "Si", "Si", "Si", "Si", "Si", "Si", "Si", "Si", "Au", "Au", "Au", "Pb", "Pb", "Pb", "Pb", "Pb", "Au", "Au", "Pb", "Pb", "Pb", "Pb", "Au", "Au", "Pb", "Pb", "Pb", "Pb", "Au", "Au", "Pb", "Pb", "Pb", "Pb", "Au", "Au", "Pb", "Pb"], "cartesian_positions_angstrom": [[-2.467, -1.429, -18.071], [-3.555, -7.168, -17.862], [-2.057, -4.574, -17.922], [-4.423, -11.344, -16.925], [-7.363, -9.967, -17.058], [-4.912, -4.117, -17.045], [-7.623, -6.262, -15.27], [-4.694, -0.313, -15.174], [-4.526, -8.962, -15.22], [-1.617, -2.934, -15.188], [-4.629, -12.258, -14.266], [-7.693, -9.221, -14.231], [-4.628, -3.124, -14.238], [-4.612, -6.086, -14.219], [-6.336, -12.306, -12.531], [-5.946, -9.232, -12.523], [-9.066, -12.308, -12.521], [-2.853, -6.148, -12.53], [-6.36, -3.074, -12.513], [-2.893, -3.071, -12.51], [-3.278, -9.23, -12.511], [-6.366, -6.15, -12.511], [-3.082, -1.528, -11.445], [-6.168, -1.53, -11.443], [-6.16, -10.77, -11.447], [-6.154, -7.692, -11.443], [-3.073, -7.686, -11.448], [-3.082, -10.772, -11.444], [-3.058, -4.615, -11.443], [-6.177, -4.612, -11.435], [-4.616, -4.614, -10.374], [-4.623, -1.548, -10.355], [-4.614, -7.67, -10.355], [-7.696, -10.758, -10.354], [-1.545, -1.516, -10.346], [-4.622, -10.783, -10.35], [-7.693, -7.708, -10.35], [-1.54, -4.612, -10.322], [-4.62, 0.004, -9.275], [-4.617, -9.227, -9.277], [-4.62, -3.081, -9.271], [-4.616, -6.142, -9.268], [-1.542, -3.062, -9.258], [-7.696, -6.163, -9.258], [-7.696, -9.234, -9.257], [-4.621, -12.306, -9.253], [-6.156, -3.073, -8.168], [-6.153, -9.232, -8.17], [-3.079, -6.155, -8.167], [-9.234, -12.31, -8.168], [-3.081, -9.232, -8.17], [-3.084, 0.005, -8.168], [-3.082, -3.074, -8.168], [-6.154, -6.154, -8.168], [-6.158, -10.77, -7.082], [-3.079, -4.615, -7.082], [-6.157, -4.614, -7.083], [-3.079, -10.771, -7.083], [-6.156, -1.535, -7.082], [-3.081, -7.694, -7.082], [-6.155, -7.694, -7.083], [-3.082, -1.535, -7.083], [-4.618, -10.773, -5.99], [-7.696, -7.694, -5.991], [-1.539, -4.616, -5.99], [-1.54, -1.538, -5.99], [-7.697, -10.771, -5.989], [-4.618, -4.616, -5.989], [-4.618, -7.695, -5.988], [-4.618, -1.537, -5.988], [-7.697, -9.233, -4.902], [-1.54, -6.155, -4.903], [-1.54, -3.077, -4.902], [-4.618, -9.234, -4.902], [-4.618, -6.156, -4.902], [-4.618, -3.077, -4.902], [-4.618, 0.003, -4.902], [-1.54, 0.001, -4.903], [-6.157, -12.314, -3.81], [-6.157, -9.236, -3.81], [-6.157, -6.157, -3.81], [-3.079, -12.314, -3.81], [-3.079, -9.236, -3.81], [-3.079, -6.157, -3.81], [-3.079, -3.079, -3.81], [-6.157, -3.079, -3.81], [-6.157, -10.775, -2.721], [-6.157, -7.696, -2.721], [-6.157, -4.618, -2.721], [-3.079, -10.775, -2.721], [-3.079, -7.696, -2.721], [-3.079, -4.618, -2.721], [-3.079, -1.539, -2.721], [-6.157, -1.539, -2.721], [-1.539, -1.539, -1.633], [-4.618, -10.775, -1.633], [-4.618, -7.696, -1.633], [-4.618, -1.539, -1.633], [-7.696, -10.775, -1.633], [-7.696, -7.696, -1.633], [-1.539, -4.618, -1.633], [-4.618, -4.618, -1.633], [-1.539, 0.0, -0.544], [-4.618, -9.236, -0.544], [-4.618, -6.157, -0.544], [-4.618, 0.0, -0.544], [-7.696, -9.236, -0.544], [-1.539, -6.157, -0.544], [-1.539, -3.079, -0.544], [-4.618, -3.079, -0.544], [-6.157, -3.079, 0.544], [-3.079, -12.314, 0.544], [-3.079, -9.236, 0.544], [-3.079, -3.079, 0.544], [-6.157, -12.314, 0.544], [-6.157, -9.236, 0.544], [-6.157, -6.157, 0.544], [-3.079, -6.157, 0.544], [-6.157, -1.539, 1.633], [-3.079, -10.775, 1.633], [-3.079, -7.696, 1.633], [-3.079, -1.539, 1.633], [-6.157, -10.775, 1.633], [-6.157, -7.696, 1.633], [-6.157, -4.618, 1.633], [-3.079, -4.618, 1.633], [-4.618, -4.618, 2.721], [-4.618, -1.539, 2.721], [-7.696, -10.775, 2.721], [-1.539, -4.618, 2.721], [-1.539, -1.539, 2.721], [-4.618, -10.775, 2.721], [-4.618, -7.696, 2.721], [-7.696, -7.696, 2.721], [-4.618, -3.079, 3.81], [-7.696, -12.314, 3.81], [-7.696, -9.236, 3.81], [-1.539, -3.079, 3.81], [-4.618, -12.314, 3.81], [-4.618, -9.236, 3.81], [-4.618, -6.157, 3.81], [-1.539, -6.157, 3.81], [-3.078, -6.161, 4.894], [-3.078, -3.079, 4.898], [-6.156, -12.313, 4.894], [-6.156, -6.162, 4.895], [-6.157, -3.08, 4.898], [-3.079, -12.313, 4.895], [-3.078, -9.237, 4.9], [-6.156, -9.238, 4.9], [-6.158, -4.627, 5.985], [-3.077, -4.626, 5.985], [-6.158, -1.533, 5.987], [-3.08, -1.533, 5.986], [-3.078, -7.697, 5.994], [-6.155, -7.698, 5.994], [-3.08, -10.779, 5.995], [-6.157, -10.78, 5.994], [-4.616, -4.631, 7.066], [-1.539, -4.632, 7.07], [-4.618, -1.53, 7.071], [-1.541, -1.532, 7.07], [-7.694, -7.694, 7.08], [-7.697, -10.789, 7.08], [-4.616, -7.7, 7.083], [-4.618, -10.782, 7.085], [-4.62, -3.081, 8.131], [-1.542, -3.081, 8.136], [-7.696, -9.242, 8.157], [-4.612, -6.164, 8.182], [-4.616, -9.241, 8.182], [-7.692, -6.161, 8.191], [-4.621, -12.316, 8.191], [-7.7, -12.319, 8.2], [-3.085, -3.085, 9.206], [-6.155, -3.085, 9.204], [-6.175, -9.243, 9.25], [-3.057, -9.243, 9.252], [-6.142, -6.156, 9.28], [-3.08, -6.158, 9.284], [-3.074, -0.011, 9.294], [-0.012, -0.012, 9.292], [-3.08, -4.597, 10.329], [-6.146, -4.597, 10.329], [-3.077, -1.574, 10.344], [-6.172, -1.574, 10.339], [-6.157, -7.707, 10.36], [-3.054, -7.709, 10.369], [-6.173, -10.771, 10.376], [-3.075, -10.773, 10.373], [-1.532, -4.374, 11.398], [-1.545, -1.93, 11.396], [-4.63, -1.792, 11.397], [-4.614, -4.311, 11.401], [-4.61, -8.048, 11.399], [-4.624, -10.459, 11.432], [-7.673, -7.692, 11.462], [-7.706, -10.76, 11.471], [-1.546, -5.963, 13.202], [-4.691, -0.121, 13.228], [-7.799, -9.214, 13.322], [-1.678, -0.088, 13.38], [-4.571, -6.253, 13.41], [-5.051, -2.896, 14.217], [-3.598, -9.922, 15.374], [-1.998, -3.728, 15.158], [-8.032, -7.358, 15.527], [-6.38, -0.677, 15.883], [-6.576, -12.322, 16.12], [-5.237, -6.244, 16.423], [-6.548, -9.227, 17.3], [-5.034, -3.005, 17.553], [-1.941, -2.073, 17.706], [-3.402, -8.201, 17.813], [-3.29, -11.388, 18.464], [-2.038, -5.365, 18.048], [-6.421, -12.182, 19.661], [-4.957, -6.077, 19.837], [-3.419, -2.915, 20.038], [-4.945, -9.198, 19.934], [-6.516, -2.151, 20.423], [-7.956, -8.406, 20.405], [-3.153, -11.411, 22.104], [-1.781, -5.142, 21.423], [-4.541, -4.303, 22.296], [-6.39, -10.471, 22.067], [-3.554, -1.423, 22.752], [-4.621, -7.969, 22.663]]}, "structure_relaxed_in_r2scan": {"lattice_angstrom": [[-6.157, 0.0, 0.0], [-3.079, -12.314, 0.0], [2.033, -1.203, 41.669]], "species": ["Pb", "Pb", "Au", "Au", "Pb", "Pb", "Pb", "Pb", "Pb", "Pb", "Au", "Au", "Au", "Au", "Si", "Si", "Si", "Si", "Si", "Si", "Si", "Si", "C", "C", "C", "C", "C", "C", "C", "C", "Si", "Si", "Si", "Si", "Si", "Si", "Si", "Si", "C", "C", "C", "C", "C", "C", "C", "C", "Si", "Si", "Si", "Si", "Si", "Si", "Si", "Si", "C", "C", "C", "C", "C", "C", "C", "C", "Si", "Si", "Si", "Si", "Si", "Si", "Si", "Si", "C", "C", "C", "C", "C", "C", "C", "C", "Si", "Si", "Si", "Si", "Si", "Si", "Si", "Si", "C", "C", "C", "C", "C", "C", "C", "C", "Si", "Si", "Si", "Si", "Si", "Si", "Si", "Si", "C", "C", "C", "C", "C", "C", "C", "C", "Si", "Si", "Si", "Si", "Si", "Si", "Si", "Si", "C", "C", "C", "C", "C", "C", "C", "C", "Si", "Si", "Si", "Si", "Si", "Si", "Si", "Si", "C", "C", "C", "C", "C", "C", "C", "C", "Si", "Si", "Si", "Si", "Si", "Si", "Si", "Si", "C", "C", "C", "C", "C", "C", "C", "C", "Si", "Si", "Si", "Si", "Si", "Si", "Si", "Si", "C", "C", "C", "C", "C", "C", "C", "C", "Si", "Si", "Si", "Si", "Si", "Si", "Si", "Si", "C", "C", "C", "C", "C", "C", "C", "C", "Si", "Si", "Si", "Si", "Si", "Si", "Si", "Si", "Au", "Au", "Au", "Pb", "Pb", "Pb", "Pb", "Pb", "Au", "Au", "Pb", "Pb", "Pb", "Pb", "Au", "Au", "Pb", "Pb", "Pb", "Pb", "Au", "Au", "Pb", "Pb", "Pb", "Pb", "Au", "Au", "Pb", "Pb"], "cartesian_positions_angstrom": [[-2.387, -1.354, -17.807], [-3.802, -7.023, -17.71], [-2.025, -4.64, -17.85], [-4.015, -11.326, -16.954], [-7.532, -9.777, -17.066], [-4.854, -3.811, -16.976], [-7.624, -6.372, -15.237], [-4.679, -0.28, -15.165], [-4.565, -9.072, -15.152], [-1.596, -3.031, -15.108], [-4.624, -12.238, -14.254], [-7.676, -9.273, -14.199], [-4.633, -3.134, -14.177], [-4.609, -6.123, -14.192], [-6.348, -12.31, -12.54], [-5.933, -9.246, -12.513], [-9.04, -12.317, -12.533], [-2.83, -6.164, -12.541], [-6.381, -3.074, -12.503], [-2.879, -3.071, -12.5], [-3.288, -9.246, -12.522], [-6.374, -6.162, -12.517], [-3.083, -1.53, -11.445], [-6.172, -1.531, -11.445], [-6.156, -10.782, -11.442], [-6.151, -7.698, -11.447], [-3.067, -7.698, -11.46], [-3.078, -10.784, -11.449], [-3.052, -4.625, -11.454], [-6.186, -4.621, -11.443], [-4.618, -4.623, -10.394], [-4.625, -1.56, -10.361], [-4.61, -7.67, -10.367], [-7.695, -10.76, -10.359], [-1.546, -1.511, -10.351], [-4.617, -10.8, -10.356], [-7.692, -7.724, -10.36], [-1.541, -4.622, -10.322], [-4.621, -0.003, -9.277], [-4.614, -9.233, -9.285], [-4.62, -3.093, -9.276], [-4.615, -6.146, -9.272], [-1.543, -3.067, -9.261], [-7.697, -6.173, -9.261], [-7.696, -9.24, -9.255], [-4.62, -12.312, -9.246], [-6.156, -3.08, -8.174], [-6.15, -9.236, -8.176], [-3.08, -6.159, -8.172], [-9.232, -12.315, -8.17], [-3.082, -9.237, -8.175], [-3.086, -0.0, -8.171], [-3.084, -3.079, -8.174], [-6.154, -6.159, -8.174], [-6.158, -10.774, -7.084], [-3.078, -4.618, -7.084], [-6.158, -4.619, -7.085], [-3.079, -10.775, -7.083], [-6.154, -1.542, -7.083], [-3.082, -7.698, -7.084], [-6.153, -7.698, -7.085], [-3.084, -1.54, -7.083], [-4.618, -10.776, -5.992], [-7.696, -7.698, -5.994], [-1.54, -4.619, -5.992], [-1.54, -1.541, -5.993], [-7.697, -10.773, -5.992], [-4.618, -4.618, -5.992], [-4.618, -7.698, -5.99], [-4.619, -1.54, -5.989], [-7.696, -9.235, -4.901], [-1.539, -6.158, -4.902], [-1.539, -3.079, -4.902], [-4.618, -9.237, -4.901], [-4.618, -6.157, -4.901], [-4.618, -3.079, -4.9], [-4.618, 0.001, -4.901], [-1.54, -0.001, -4.902], [-6.157, -12.314, -3.81], [-6.157, -9.236, -3.81], [-6.157, -6.157, -3.81], [-3.079, -12.314, -3.81], [-3.079, -9.236, -3.81], [-3.079, -6.157, -3.81], [-3.079, -3.079, -3.81], [-6.157, -3.079, -3.81], [-6.157, -10.775, -2.721], [-6.157, -7.696, -2.721], [-6.157, -4.618, -2.721], [-3.079, -10.775, -2.721], [-3.079, -7.696, -2.721], [-3.079, -4.618, -2.721], [-3.079, -1.539, -2.721], [-6.157, -1.539, -2.721], [-1.539, -1.539, -1.633], [-4.618, -10.775, -1.633], [-4.618, -7.696, -1.633], [-4.618, -1.539, -1.633], [-7.696, -10.775, -1.633], [-7.696, -7.696, -1.633], [-1.539, -4.618, -1.633], [-4.618, -4.618, -1.633], [-1.539, 0.0, -0.544], [-4.618, -9.236, -0.544], [-4.618, -6.157, -0.544], [-4.618, 0.0, -0.544], [-7.696, -9.236, -0.544], [-1.539, -6.157, -0.544], [-1.539, -3.079, -0.544], [-4.618, -3.079, -0.544], [-6.157, -3.079, 0.544], [-3.079, -12.314, 0.544], [-3.079, -9.236, 0.544], [-3.079, -3.079, 0.544], [-6.157, -12.314, 0.544], [-6.157, -9.236, 0.544], [-6.157, -6.157, 0.544], [-3.079, -6.157, 0.544], [-6.157, -1.539, 1.633], [-3.079, -10.775, 1.633], [-3.079, -7.696, 1.633], [-3.079, -1.539, 1.633], [-6.157, -10.775, 1.633], [-6.157, -7.696, 1.633], [-6.157, -4.618, 1.633], [-3.079, -4.618, 1.633], [-4.618, -4.618, 2.721], [-4.618, -1.539, 2.721], [-7.696, -10.775, 2.721], [-1.539, -4.618, 2.721], [-1.539, -1.539, 2.721], [-4.618, -10.775, 2.721], [-4.618, -7.696, 2.721], [-7.696, -7.696, 2.721], [-4.618, -3.079, 3.81], [-7.696, -12.314, 3.81], [-7.696, -9.236, 3.81], [-1.539, -3.079, 3.81], [-4.618, -12.314, 3.81], [-4.618, -9.236, 3.81], [-4.618, -6.157, 3.81], [-1.539, -6.157, 3.81], [-3.079, -6.161, 4.897], [-3.078, -3.079, 4.901], [-6.156, -12.311, 4.898], [-6.156, -6.161, 4.897], [-6.157, -3.079, 4.901], [-3.08, -12.311, 4.898], [-3.078, -9.236, 4.904], [-6.157, -9.236, 4.904], [-6.157, -4.627, 5.986], [-3.077, -4.627, 5.985], [-6.158, -1.531, 5.986], [-3.08, -1.531, 5.986], [-3.079, -7.695, 5.996], [-6.155, -7.696, 5.997], [-3.08, -10.778, 5.998], [-6.156, -10.778, 5.998], [-4.617, -4.631, 7.07], [-1.539, -4.631, 7.074], [-4.619, -1.528, 7.073], [-1.541, -1.528, 7.073], [-7.695, -7.69, 7.086], [-7.697, -10.786, 7.087], [-4.616, -7.697, 7.093], [-4.619, -10.778, 7.095], [-4.619, -3.08, 8.128], [-1.54, -3.078, 8.133], [-7.696, -9.238, 8.157], [-4.614, -6.16, 8.188], [-4.617, -9.236, 8.193], [-7.693, -6.157, 8.197], [-4.623, -12.315, 8.194], [-7.701, -12.319, 8.198], [-3.083, -3.081, 9.203], [-6.155, -3.081, 9.203], [-6.18, -9.238, 9.261], [-3.053, -9.239, 9.263], [-6.143, -6.153, 9.292], [-3.083, -6.155, 9.294], [-3.078, -0.007, 9.299], [-0.013, -0.008, 9.296], [-3.076, -4.588, 10.325], [-6.144, -4.588, 10.328], [-3.084, -1.574, 10.337], [-6.173, -1.575, 10.332], [-6.159, -7.703, 10.37], [-3.056, -7.705, 10.377], [-6.176, -10.769, 10.376], [-3.072, -10.772, 10.373], [-1.531, -4.365, 11.397], [-1.548, -1.908, 11.403], [-4.634, -1.768, 11.4], [-4.608, -4.309, 11.399], [-4.613, -8.046, 11.424], [-4.624, -10.481, 11.444], [-7.678, -7.677, 11.467], [-7.705, -10.781, 11.465], [-1.57, -5.938, 13.222], [-4.694, -0.108, 13.25], [-7.846, -9.244, 13.29], [-1.673, -0.112, 13.419], [-4.549, -6.228, 13.42], [-4.908, -2.886, 14.307], [-3.577, -9.932, 15.444], [-1.892, -3.743, 15.212], [-8.026, -7.447, 15.5], [-6.34, -0.784, 15.852], [-6.629, -12.147, 16.134], [-5.316, -6.132, 16.39], [-6.569, -9.136, 17.433], [-4.969, -2.974, 17.584], [-2.008, -1.878, 17.736], [-3.494, -7.953, 17.852], [-3.36, -11.527, 18.393], [-1.963, -5.356, 18.143], [-6.543, -12.211, 19.727], [-5.019, -5.806, 19.801], [-3.221, -3.185, 19.945], [-4.876, -9.443, 19.885], [-6.459, -2.212, 20.494], [-8.124, -8.454, 20.393], [-3.226, -11.568, 22.13], [-1.843, -5.363, 21.526], [-4.512, -4.147, 22.336], [-6.652, -10.274, 22.062], [-3.234, -1.489, 22.639], [-4.648, -7.934, 22.477]]}}, {"contact_face": "(310)", "contact_strains_percent": [7.0, 5.3], "area_angstrom2": 75.8, "formula": "C72Au15Pb22Si80", "electron_barrier_eV": 0.44, "hole_barrier_eV": 1.79, "interface_energy_J_per_m2": 1.46, "rough_electron_barriers_at_the_semiconductors_upper_and_lower_faces_from_the_field_in_its_middle_eV": [0.32, 0.56], "k_mesh": [4, 2, 1], "largest_force_eV_per_angstrom": 0.098, "relaxation_settled": true, "thickest_mixed_layer_angstrom": 0.0, "contact_atoms": 37, "contact_atoms_over_3.6_angstrom_from_the_semiconductors": 23, "structure_from_the_learned_potential": {"lattice_angstrom": [[-6.157, 0.0, 0.0], [-3.079, -12.314, 0.0], [-1.084, -0.821, 34.869]], "species": ["Pb", "Pb", "Au", "Au", "Pb", "Pb", "Pb", "Pb", "Pb", "Au", "Au", "Au", "Si", "Si", "Si", "Si", "Si", "Si", "Si", "Si", "C", "C", "C", "C", "C", "C", "C", "C", "Si", "Si", "Si", "Si", "Si", "Si", "Si", "Si", "C", "C", "C", "C", "C", "C", "C", "C", "Si", "Si", "Si", "Si", "Si", "Si", "Si", "Si", "C", "C", "C", "C", "C", "C", "C", "C", "Si", "Si", "Si", "Si", "Si", "Si", "Si", "Si", "C", "C", "C", "C", "C", "C", "C", "C", "Si", "Si", "Si", "Si", "Si", "Si", "Si", "Si", "C", "C", "C", "C", "C", "C", "C", "C", "Si", "Si", "Si", "Si", "Si", "Si", "Si", "Si", "C", "C", "C", "C", "C", "C", "C", "C", "Si", "Si", "Si", "Si", "Si", "Si", "Si", "Si", "C", "C", "C", "C", "C", "C", "C", "C", "Si", "Si", "Si", "Si", "Si", "Si", "Si", "Si", "C", "C", "C", "C", "C", "C", "C", "C", "Si", "Si", "Si", "Si", "Si", "Si", "Si", "Si", "C", "C", "C", "C", "C", "C", "C", "C", "Si", "Si", "Si", "Si", "Si", "Si", "Si", "Si", "Au", "Au", "Au", "Au", "Au", "Au", "Pb", "Pb", "Pb", "Pb", "Pb", "Pb", "Pb", "Pb", "Au", "Au", "Pb", "Pb", "Pb", "Pb", "Pb", "Au", "Au", "Pb", "Pb"], "cartesian_positions_angstrom": [[-2.471, -4.761, -15.005], [-2.59, -9.358, -15.142], [-7.681, -12.015, -14.223], [-4.539, -12.172, -14.247], [-5.996, -2.386, -14.195], [-5.75, -6.506, -14.338], [-5.958, -9.916, -13.048], [-3.064, -1.703, -12.397], [-3.041, -7.59, -12.408], [-3.106, -4.65, -12.232], [-6.174, -4.574, -12.161], [-3.071, -10.959, -12.064], [-4.937, -1.519, -10.339], [-1.217, -1.521, -10.33], [-7.372, -7.693, -10.339], [-4.923, -7.694, -10.351], [-4.809, -10.782, -10.333], [-1.577, -4.61, -10.329], [-7.483, -10.783, -10.35], [-4.604, -4.61, -10.328], [-4.631, -9.234, -9.269], [-7.675, -9.237, -9.274], [-4.631, -6.152, -9.266], [-1.54, -3.068, -9.265], [-4.632, -3.07, -9.266], [-7.689, -6.151, -9.267], [-1.539, -0.001, -9.251], [-4.614, 0.002, -9.258], [-3.074, -9.226, -8.209], [-3.08, -6.168, -8.189], [-3.084, -3.061, -8.185], [-3.08, -0.023, -8.174], [-6.161, -3.083, -8.156], [-3.073, -12.283, -8.166], [-6.159, -6.141, -8.154], [-6.154, -9.245, -8.15], [-3.081, -4.616, -7.102], [-3.077, -7.699, -7.095], [-3.077, -10.751, -7.086], [-6.158, -1.529, -7.086], [-6.157, -7.692, -7.081], [-6.153, -10.791, -7.08], [-3.079, -1.544, -7.074], [-6.159, -4.613, -7.067], [-4.616, -7.695, -5.99], [-7.697, -7.695, -5.989], [-7.694, -10.773, -5.99], [-1.547, -4.616, -5.989], [-4.613, -4.615, -5.988], [-4.615, -10.771, -5.988], [-4.62, -1.537, -5.986], [-1.538, -1.538, -5.985], [-7.697, -9.236, -4.902], [-1.543, -6.155, -4.902], [-1.541, -3.079, -4.9], [-4.617, -9.233, -4.901], [-4.616, -6.155, -4.902], [-4.618, -3.076, -4.901], [-4.619, 0.003, -4.901], [-1.539, 0.002, -4.902], [-6.157, -12.314, -3.81], [-6.157, -9.236, -3.81], [-6.157, -6.157, -3.81], [-3.079, -12.314, -3.81], [-3.079, -9.236, -3.81], [-3.079, -6.157, -3.81], [-3.079, -3.079, -3.81], [-6.157, -3.079, -3.81], [-6.157, -10.775, -2.721], [-6.157, -7.696, -2.721], [-6.157, -4.618, -2.721], [-3.079, -10.775, -2.721], [-3.079, -7.696, -2.721], [-3.079, -4.618, -2.721], [-3.079, -1.539, -2.721], [-6.157, -1.539, -2.721], [-1.539, -1.539, -1.633], [-4.618, -10.775, -1.633], [-4.618, -7.696, -1.633], [-4.618, -1.539, -1.633], [-7.696, -10.775, -1.633], [-7.696, -7.696, -1.633], [-1.539, -4.618, -1.633], [-4.618, -4.618, -1.633], [-1.539, 0.0, -0.544], [-4.618, -9.236, -0.544], [-4.618, -6.157, -0.544], [-4.618, 0.0, -0.544], [-7.696, -9.236, -0.544], [-1.539, -6.157, -0.544], [-1.539, -3.079, -0.544], [-4.618, -3.079, -0.544], [-6.157, -3.079, 0.544], [-3.079, -12.314, 0.544], [-3.079, -9.236, 0.544], [-3.079, -3.079, 0.544], [-6.157, -12.314, 0.544], [-6.157, -9.236, 0.544], [-6.157, -6.157, 0.544], [-3.079, -6.157, 0.544], [-6.157, -1.539, 1.633], [-3.079, -10.775, 1.633], [-3.079, -7.696, 1.633], [-3.079, -1.539, 1.633], [-6.157, -10.775, 1.633], [-6.157, -7.696, 1.633], [-6.157, -4.618, 1.633], [-3.079, -4.618, 1.633], [-4.618, -4.618, 2.721], [-4.618, -1.539, 2.721], [-7.696, -10.775, 2.721], [-1.539, -4.618, 2.721], [-1.539, -1.539, 2.721], [-4.618, -10.775, 2.721], [-4.618, -7.696, 2.721], [-7.696, -7.696, 2.721], [-4.618, -3.079, 3.81], [-7.696, -12.314, 3.81], [-7.696, -9.236, 3.81], [-1.539, -3.079, 3.81], [-4.618, -12.314, 3.81], [-4.618, -9.236, 3.81], [-4.618, -6.157, 3.81], [-1.539, -6.157, 3.81], [-3.078, -6.158, 4.911], [-3.079, -3.092, 4.892], [-6.156, -12.313, 4.882], [-6.156, -6.158, 4.911], [-6.157, -3.086, 4.9], [-3.079, -12.325, 4.884], [-3.078, -9.228, 4.893], [-6.155, -9.232, 4.899], [-3.079, -10.776, 5.95], [-3.08, -1.546, 5.952], [-6.155, -10.775, 5.976], [-6.163, -1.547, 5.982], [-6.156, -7.698, 6.019], [-3.075, -7.695, 6.019], [-6.161, -4.62, 6.018], [-3.082, -4.622, 6.018], [-7.714, -10.79, 7.034], [-4.597, -10.789, 7.041], [-4.602, -1.544, 7.04], [-1.564, -1.541, 7.048], [-7.69, -7.702, 7.115], [-4.616, -7.709, 7.114], [-1.54, -4.614, 7.118], [-4.624, -4.616, 7.117], [-7.701, -12.321, 8.106], [-4.619, -12.319, 8.119], [-7.701, -9.276, 8.163], [-4.591, -9.277, 8.18], [-1.568, -3.049, 8.186], [-4.61, -3.051, 8.178], [-7.682, -6.158, 8.233], [-4.626, -6.166, 8.229], [-6.153, -0.274, 9.17], [-6.166, -12.053, 9.16], [-6.151, -9.559, 9.211], [-3.054, -9.309, 9.272], [-3.076, -6.166, 9.306], [-6.165, -2.782, 9.228], [-3.096, -3.042, 9.288], [-6.15, -6.16, 9.362], [-3.038, -11.061, 11.006], [-3.163, -1.271, 10.989], [-6.156, -7.96, 11.001], [-3.037, -7.778, 11.104], [-3.092, -4.582, 11.142], [-6.156, -4.377, 11.021], [-0.418, -1.536, 12.23], [-5.784, -10.793, 12.138], [-4.504, -6.437, 13.202], [-3.794, -2.707, 13.453], [-2.347, -9.524, 13.349], [-7.467, -5.004, 13.575], [-7.204, -7.56, 15.549], [-5.612, -12.101, 15.164], [-1.345, -2.492, 15.048], [-4.924, -2.292, 16.095], [-3.846, -5.165, 16.186], [-4.244, -8.938, 15.983], [0.725, 0.689, 16.492], [-1.308, -1.243, 17.836], [-7.047, -4.572, 17.566], [-5.424, -7.002, 18.028], [-2.506, -7.74, 18.127], [-6.583, -9.926, 18.344], [-4.252, -2.496, 18.896]]}, "structure_relaxed_in_r2scan": {"lattice_angstrom": [[-6.157, 0.0, 0.0], [-3.079, -12.314, 0.0], [-1.109, -0.611, 34.741]], "species": ["Pb", "Pb", "Au", "Au", "Pb", "Pb", "Pb", "Pb", "Pb", "Au", "Au", "Au", "Si", "Si", "Si", "Si", "Si", "Si", "Si", "Si", "C", "C", "C", "C", "C", "C", "C", "C", "Si", "Si", "Si", "Si", "Si", "Si", "Si", "Si", "C", "C", "C", "C", "C", "C", "C", "C", "Si", "Si", "Si", "Si", "Si", "Si", "Si", "Si", "C", "C", "C", "C", "C", "C", "C", "C", "Si", "Si", "Si", "Si", "Si", "Si", "Si", "Si", "C", "C", "C", "C", "C", "C", "C", "C", "Si", "Si", "Si", "Si", "Si", "Si", "Si", "Si", "C", "C", "C", "C", "C", "C", "C", "C", "Si", "Si", "Si", "Si", "Si", "Si", "Si", "Si", "C", "C", "C", "C", "C", "C", "C", "C", "Si", "Si", "Si", "Si", "Si", "Si", "Si", "Si", "C", "C", "C", "C", "C", "C", "C", "C", "Si", "Si", "Si", "Si", "Si", "Si", "Si", "Si", "C", "C", "C", "C", "C", "C", "C", "C", "Si", "Si", "Si", "Si", "Si", "Si", "Si", "Si", "C", "C", "C", "C", "C", "C", "C", "C", "Si", "Si", "Si", "Si", "Si", "Si", "Si", "Si", "Au", "Au", "Au", "Au", "Au", "Au", "Pb", "Pb", "Pb", "Pb", "Pb", "Pb", "Pb", "Pb", "Au", "Au", "Pb", "Pb", "Pb", "Pb", "Pb", "Au", "Au", "Pb", "Pb"], "cartesian_positions_angstrom": [[-2.762, -4.802, -15.023], [-2.93, -9.357, -14.989], [-7.625, -12.084, -14.161], [-4.608, -12.156, -14.234], [-6.042, -2.38, -14.148], [-5.901, -6.618, -14.184], [-6.063, -9.899, -13.105], [-3.066, -1.762, -12.389], [-3.046, -7.553, -12.359], [-3.085, -4.672, -12.23], [-6.168, -4.559, -12.168], [-3.078, -10.953, -12.05], [-4.916, -1.518, -10.346], [-1.227, -1.522, -10.342], [-7.377, -7.703, -10.334], [-4.911, -7.7, -10.344], [-4.842, -10.783, -10.349], [-1.562, -4.621, -10.316], [-7.474, -10.79, -10.352], [-4.6, -4.61, -10.318], [-4.636, -9.242, -9.27], [-7.674, -9.244, -9.272], [-4.635, -6.152, -9.262], [-1.538, -3.074, -9.269], [-4.627, -3.071, -9.265], [-7.684, -6.158, -9.26], [-1.543, 0.0, -9.258], [-4.61, 0.0, -9.251], [-3.077, -9.235, -8.219], [-3.081, -6.171, -8.19], [-3.081, -3.065, -8.187], [-3.077, -0.03, -8.171], [-6.16, -3.085, -8.161], [-3.077, -12.277, -8.174], [-6.158, -6.142, -8.15], [-6.155, -9.25, -8.148], [-3.08, -4.618, -7.1], [-3.079, -7.703, -7.098], [-3.078, -10.753, -7.081], [-6.159, -1.529, -7.089], [-6.157, -7.695, -7.073], [-6.156, -10.793, -7.073], [-3.079, -1.55, -7.072], [-6.159, -4.613, -7.061], [-4.613, -7.698, -5.993], [-7.701, -7.697, -5.993], [-7.697, -10.774, -5.99], [-1.548, -4.617, -5.99], [-4.611, -4.617, -5.99], [-4.616, -10.774, -5.99], [-4.621, -1.54, -5.99], [-1.538, -1.54, -5.99], [-7.696, -9.234, -4.899], [-1.543, -6.157, -4.9], [-1.54, -3.079, -4.898], [-4.618, -9.234, -4.899], [-4.614, -6.157, -4.9], [-4.617, -3.079, -4.898], [-4.62, -0.001, -4.899], [-1.537, -0.001, -4.899], [-6.157, -12.314, -3.81], [-6.157, -9.236, -3.81], [-6.157, -6.157, -3.81], [-3.079, -12.314, -3.81], [-3.079, -9.236, -3.81], [-3.079, -6.157, -3.81], [-3.079, -3.079, -3.81], [-6.157, -3.079, -3.81], [-6.157, -10.775, -2.721], [-6.157, -7.696, -2.721], [-6.157, -4.618, -2.721], [-3.079, -10.775, -2.721], [-3.079, -7.696, -2.721], [-3.079, -4.618, -2.721], [-3.079, -1.539, -2.721], [-6.157, -1.539, -2.721], [-1.539, -1.539, -1.633], [-4.618, -10.775, -1.633], [-4.618, -7.696, -1.633], [-4.618, -1.539, -1.633], [-7.696, -10.775, -1.633], [-7.696, -7.696, -1.633], [-1.539, -4.618, -1.633], [-4.618, -4.618, -1.633], [-1.539, 0.0, -0.544], [-4.618, -9.236, -0.544], [-4.618, -6.157, -0.544], [-4.618, 0.0, -0.544], [-7.696, -9.236, -0.544], [-1.539, -6.157, -0.544], [-1.539, -3.079, -0.544], [-4.618, -3.079, -0.544], [-6.157, -3.079, 0.544], [-3.079, -12.314, 0.544], [-3.079, -9.236, 0.544], [-3.079, -3.079, 0.544], [-6.157, -12.314, 0.544], [-6.157, -9.236, 0.544], [-6.157, -6.157, 0.544], [-3.079, -6.157, 0.544], [-6.157, -1.539, 1.633], [-3.079, -10.775, 1.633], [-3.079, -7.696, 1.633], [-3.079, -1.539, 1.633], [-6.157, -10.775, 1.633], [-6.157, -7.696, 1.633], [-6.157, -4.618, 1.633], [-3.079, -4.618, 1.633], [-4.618, -4.618, 2.721], [-4.618, -1.539, 2.721], [-7.696, -10.775, 2.721], [-1.539, -4.618, 2.721], [-1.539, -1.539, 2.721], [-4.618, -10.775, 2.721], [-4.618, -7.696, 2.721], [-7.696, -7.696, 2.721], [-4.618, -3.079, 3.81], [-7.696, -12.314, 3.81], [-7.696, -9.236, 3.81], [-1.539, -3.079, 3.81], [-4.618, -12.314, 3.81], [-4.618, -9.236, 3.81], [-4.618, -6.157, 3.81], [-1.539, -6.157, 3.81], [-3.078, -6.154, 4.914], [-3.078, -3.09, 4.899], [-6.156, -12.316, 4.886], [-6.156, -6.152, 4.913], [-6.157, -3.084, 4.905], [-3.079, -12.325, 4.886], [-3.079, -9.226, 4.894], [-6.155, -9.234, 4.901], [-3.081, -10.776, 5.944], [-3.078, -1.545, 5.959], [-6.153, -10.78, 5.978], [-6.158, -1.546, 5.988], [-6.151, -7.695, 6.009], [-3.076, -7.691, 6.014], [-6.155, -4.616, 6.022], [-3.075, -4.62, 6.024], [-7.72, -10.79, 7.028], [-4.592, -10.79, 7.042], [-4.596, -1.542, 7.053], [-1.562, -1.54, 7.056], [-7.686, -7.697, 7.104], [-4.618, -7.7, 7.113], [-1.534, -4.608, 7.128], [-4.617, -4.611, 7.127], [-7.706, -12.315, 8.105], [-4.613, -12.317, 8.124], [-7.704, -9.273, 8.136], [-4.599, -9.273, 8.16], [-1.554, -3.044, 8.193], [-4.602, -3.051, 8.192], [-7.675, -6.16, 8.229], [-4.62, -6.16, 8.235], [-6.15, -0.266, 9.203], [-6.168, -12.045, 9.156], [-6.162, -9.527, 9.2], [-3.06, -9.305, 9.229], [-3.063, -6.202, 9.307], [-6.159, -2.785, 9.261], [-3.077, -3.012, 9.308], [-6.149, -6.153, 9.36], [-3.046, -11.002, 10.994], [-3.146, -1.213, 11.002], [-6.109, -7.94, 11.002], [-3.048, -7.849, 11.089], [-3.08, -4.623, 11.11], [-6.136, -4.396, 11.065], [-0.552, -1.336, 12.566], [-5.969, -10.757, 12.132], [-4.584, -6.468, 13.111], [-3.918, -2.834, 13.282], [-2.487, -9.464, 13.469], [-7.236, -4.431, 13.862], [-7.255, -7.269, 15.532], [-5.284, -11.883, 15.081], [-2.23, -2.454, 15.749], [-5.371, -2.64, 15.755], [-4.011, -5.429, 16.081], [-4.164, -9.083, 16.306], [0.925, 0.306, 15.65], [-1.047, -0.75, 17.941], [-7.118, -4.328, 17.712], [-5.684, -7.07, 18.009], [-2.579, -7.626, 18.243], [-6.966, -10.083, 18.073], [-4.063, -2.368, 18.429]]}}], "notes_on_the_results": {"notes": ["the search could add or remove atoms at the chemical potentials given, as if from a reservoir, and the interface energy includes what that gained; had the two crystals been their only source, with pure elements left over, the same cells would give 1.77 J/m², or less if those elements reacted in turn"]}, "run_times": ["structure search with the learned potential PET-MAD, 3 runs (135 to 228 atoms): 708 to 1,042 s each on 16 vCPUs (AMD EPYC).", "r²SCAN relaxation in our DFT code, 3 runs (135 to 228 atoms): 63 to 278 s each on 16 vCPUs (AMD EPYC).", "r²SCAN single point in our DFT code (135 atoms): 387 s on 16 vCPUs (AMD EPYC).", "r²SCAN single point in our DFT code, 2 runs (189 to 228 atoms): 97 to 231 s each on 16 vCPUs (AMD EPYC)."]}